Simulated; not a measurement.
{"formula": "V12FeSi3", "space_group": "Pmmm", "property": "electric field gradients and quadrupole couplings", "method": {"name": "r²SCAN", "program": "dft", "known_error": "In our tests on 74 crystals, none a known magnet or with a U, 83 quadrupole couplings lay typically 10% from the measured ones, but small ones can be far off, and in four salts with nearly degenerate d orbitals Fe's Mössbauer splittings were mostly 1.6 to 3 times too large."}, "notes": ["The gradients are for atoms at rest. Vzz is the tensor's principal value of largest size. A coupling is the size of eQVzz/h, for the isotope's tabulated quadrupole moment Q (Stone, IAEA, INDC(NDS)-0833, 2021). A site's number counts its element's sites in the structure's order.", "The gradients are those of the magnetic state, whose order, uneven filling of the orbitals or slight distortion can give a site a gradient or an asymmetry that the structure's symmetry forbids. Where it makes a site's atoms differ, the largest is given. An NQR line leaves out the hyperfine field of that order, which would split it.", "The remaining notes are on the crystal's structure and ground state.", "r²SCAN puts the magnetic metals Cr, Fe and Co too low in energy beside many of their compounds, so one that has been made can seem unstable, most of all where that element is among its competing phases.", "r²SCAN can give a metal moments that are too large, or that the real one lacks, and can choose the wrong order."], "caution": "Some of these results are doubtful; see the notes after them.", "values": {"sites": {"V1": {"Vzz_1e21_V_per_m2": -2.67, "asymmetry": 0.46, "Vzz_axis": "along a", "isotope": "51V", "quadrupole_coupling_size_MHz": 3.36, "highest_NQR_line_MHz": 0.704}, "V2": {"Vzz_1e21_V_per_m2": 3.95, "asymmetry": 0.09, "Vzz_axis": "along b (towards a neighbouring V)", "isotope": "51V", "quadrupole_coupling_size_MHz": 4.96, "highest_NQR_line_MHz": 1.06}, "V3": {"Vzz_1e21_V_per_m2": 5.51, "asymmetry": 0.49, "Vzz_axis": "along c (towards a neighbouring V)", "isotope": "51V", "quadrupole_coupling_size_MHz": 6.92, "highest_NQR_line_MHz": 1.45}, "V4": {"Vzz_1e21_V_per_m2": 0.7, "asymmetry": 0.91, "Vzz_axis": "along c (towards a neighbouring V)", "isotope": "51V", "quadrupole_coupling_size_MHz": 0.884, "highest_NQR_line_MHz": 0.173}, "V5": {"Vzz_1e21_V_per_m2": 3.66, "asymmetry": 0.23, "Vzz_axis": "along a (towards a neighbouring V)", "isotope": "51V", "quadrupole_coupling_size_MHz": 4.6, "highest_NQR_line_MHz": 0.981}, "Fe": {"Vzz_1e21_V_per_m2": 0.33, "asymmetry": 0.14}, "Si1": {"Vzz_1e21_V_per_m2": -0.23, "asymmetry": 0.41}, "Si2": {"Vzz_1e21_V_per_m2": 0.07, "asymmetry": 0.19}}}, "structure": {"cell": {"a": 4.655, "b": 4.663, "c": 9.352}, "sites": [["V", "2m", 0, 0.2527, 0], ["V", "2n", 0, 0.2442, 0.5], ["V", "2s", 0.5, 0, 0.1177], ["V", "2s", 0.5, 0, 0.3702], ["V", "4x", 0.2525, 0.5, 0.2477], ["Fe", "1f", 0.5, 0.5, 0], ["Si", "1h", 0.5, 0.5, 0.5], ["Si", "2q", 0, 0, 0.2506]], "relaxed_in": "r²SCAN", "starting_structure": "a calculated one from the Alexandria database"}, "ground_state": {"method": "r²SCAN", "program": "dft", "energy_above_hull_meV_per_atom": 3, "magnetic_order": "ferrimagnetic", "kind_of_order_is_decided_in_this_method": false}, "notes_on_the_results": {"notes": ["By Löwdin's projections, V2's d orbitals hold 4.09 electrons, and dxy + dx²−y² − (dxz + dyz)/2 − dz² is −0.14, with z along the axis of Vzz; V3's d orbitals hold 4.09 electrons, and dxy + dx²−y² − (dxz + dyz)/2 − dz² is −0.27, with z along the axis of Vzz; V5's d orbitals hold 4.07 electrons, and dxy + dx²−y² − (dxz + dyz)/2 − dz² is −0.18, with z along the axis of Vzz. These counts move charge from anions to cations, so they compare only between sites with like neighbours, and to about 0.03 electron. A positive imbalance makes Vzz more positive, but uneven p orbitals, which aren't counted, often outweigh it.", "At Fe, Si1 and Si2, a coarser mesh of k-points may change the gradient by up to a quarter, or by 0.04 × 10²¹ V/m² where it is small.", "Where the asymmetry is near 1, Vzz's sign and axis say little.", "The remaining notes are on the crystal's structure and ground state.", "The magnetic order is undecided, since the lowest states are too close to rank with confidence."]}, "run_times": {"this_property": ["r²SCAN single point with electric field gradients, 2 runs (16 atoms, spin-polarised): 80 s (448 k-points) and 2.0 min (900 k-points) on 16 vCPUs (AMD EPYC).", "r²SCAN single point (16 atoms, 448 k-points, spin-polarised): 81 s on 16 vCPUs (AMD EPYC).", "Together these used 75 vCPU-minutes."]}}